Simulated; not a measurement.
{"formula": "V2O(PO4)", "space_group": "I4_1/amd", "property": "magnetocrystalline anisotropy and orbital moments", "method": {"name": "r²SCAN with spin–orbit coupling, by second variation with a local stand-in for r²SCAN's exchange–correlation kernel in the spins' response", "program": "dft", "known_error": "On 20 ferromagnetic metals in our tests, given their measured structures and orders, it had the measured easy direction for 15 and the anisotropy constant within a factor of two for 10, but another order can reverse its sign."}, "notes": ["These values belong to the calculated collinear order, which may well not be the real one, and another order would have others.", "The finest k-mesh has 1,944 points, with 106 empty bands and a smearing of 0.1 eV.", "The remaining notes are on the crystal's structure and ground state.", "r²SCAN+U can choose the wrong magnetic order, or give one to a crystal that really has none."], "caution": "The crystal's structure or ground state is in some doubt; see the notes after the results.", "structure": {"origin_choice": 2, "cell": {"a": 5.402, "c": 12.373}, "sites": [["V", "8c", 0, 0, 0], ["P", "4b", 0, 0.25, 0.375], ["O", "4a", 0, 0.75, 0.125], ["O", "16h", 0, 0.0118, 0.3076]], "relaxed_in": "r²SCAN+U (U = 1 eV on V)", "starting_structure": "a calculated one from the Materials Project"}, "values": {"anisotropy_constant_MJ_per_m3": null}, "ground_state": {"method": "r²SCAN+U", "program": "dft", "energy_above_hull_meV_per_atom": 0, "magnetic_order": "ferromagnetic"}, "notes_on_the_results": {"notes": ["None of the figures below is given as a value, since it is an oxide or a halide that comes out as a metal, which is often false and then spoils the anisotropy.", "Spin–orbit coupling is added to the collinear state by second variation. In r²SCAN the spin moments within atomic spheres are V 1.91 μB. This calculation leaves out the U, so its moments and gap differ from the ground state's. The net spin moment gives μ₀M = 0.65 T.", "The easy axis comes out as c. Spins at right angles to it, along a, cost 0.0245 meV per magnetic atom more, so K = 0.087 MJ/m³, to within about 0.005 from the k-points and their smearing.", "Orbital moments within atomic spheres, in second variation, with the spins along c and then along a, and positive where parallel to the atom's spin: V −0.031 and −0.029 μB.", "The remaining notes are on the crystal's structure and ground state.", "The crystal comes out as a metal with its U, which suits insulators: a U favours moments, and an order of charges or orbitals that would open a gap can be missed."]}, "run_times": {"this_property": ["r²SCAN single point with force-theorem magnetic anisotropy, 2 runs (16 atoms, 243 k-points, spin-polarised): 39 s (1,944-point k-mesh for the non-self-consistent bands) and 50 s on 16 vCPUs (AMD EPYC).", "pymatgen, Ewald sums of magnetic dipoles: 1 s on 4 vCPUs (AMD EPYC).", "Together these used 24 vCPU-minutes."]}}